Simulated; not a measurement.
{"formula": "Mg6In5", "space_group": "Cmmm", "property": "orbital make-up of the electronic states", "method": {"name": "r²SCAN, with Löwdin's projections of the states", "program": "our DFT code", "known_error": "In our tests on 61 crystals, our DFT code and VASP agreed within 0.05 eV on a centre and 1 point on a share nine times in ten, but another choice of orbitals often changes a share by 10 to 60% of itself, and typically moves a centre by 0.1 eV, or by 0.3 for an early metal's d and 0.7 for a metal's p."}, "notes": ["Our DFT code projects the states on free atoms' orbitals, made orthogonal by Löwdin's method, and our own script averages over energy, so counts and shares are approximate.", "A shell's centre is the mean energy of the middle 80% of its filled states, over all its element's atoms, and its marks are the means around their 10% and 90% points. Its count includes its share of the bonds, so a formally empty shell has one too.", "Energies are from the Fermi level, and states are counted down to −17 eV. A shell may have gaps between its marks, so its centre is a mean and needn't be a level. Weight in a distant band can pull a mark far out, and the centre too.", "Densities of states are of both spins, and are converged to about 5%, except beside narrow peaks and in dips. Those at the Fermi level are averaged over about 0.1 eV, so beside a steep edge they take in its tail.", "The rest of the states lies in shells that aren't named, such as most elements' outer s, or in no orbital, as between the atoms. Most metals' empty p shells aren't projected on, so their neighbours' counts and shares take in part of that weight.", "These states are calculated without spin–orbit coupling, which would split In 5p."], "structure": {"cell": {"a": 4.543, "b": 13.572, "c": 8.518}, "sites": [["Mg", "4k", 0, 0, 0.2671], ["Mg", "8n", 0, 0.3347, 0.2564], ["In", "2b", 0.5, 0, 0], ["In", "4i", 0, 0.1681, 0], ["In", "4j", 0, 0.1669, 0.5]], "relaxed_in": "r²SCAN", "starting_structure": "a calculated one from the Alexandria database"}, "values": {"filled_shells": {"In 5s": {"electrons_per_atom": 1.5, "centre_eV": -5.47, "lower_mark_eV": -8.3, "upper_mark_eV": -1.5}, "In 5p": {"electrons_per_atom": 2.9, "centre_eV": -2.83, "lower_mark_eV": -6.4, "upper_mark_eV": -0.6}}, "states_at_the_fermi_level_per_eV_per_atom": 0.39, "mean_states_per_eV_per_atom_in_ranges_from_the_fermi_level": {"−1.5 to 0 eV": 0.36, "−0.3 to 0 eV": 0.38, "0 to 0.3 eV": 0.36, "0 to 1.5 eV": 0.39}, "shares_at_the_fermi_level_percent": {"In 5p": 55, "In 5s": 12, "the rest": 32}, "states_at_the_fermi_level_per_eV_per_atom_of_its_element": {"In 5s": 0.11, "In 5p": 0.48}}, "ground_state": {"method": "r²SCAN", "program": "our DFT code", "energy_above_hull_meV_per_atom": 54, "magnetic_order": "none"}, "notes_on_the_results": {"notes": ["Within 1.5 eV of the Fermi level the density of states, per eV and atom and averaged over about 0.1 eV, is highest (0.44) at the upper end of that range. Within 1.5 eV of the Fermi level it is lowest (0.32) at −1.25 eV.", "The remaining notes are on the crystal's structure and ground state.", "The crystal's relaxation began in space group C2/m with 11 atoms in the primitive cell, and ended within 0.03 Å of the higher symmetry of space group Cmmm."]}, "run_times": {"this_property": ["Our DFT code, r²SCAN single point with density of states (11 atoms, 256 k-points, 1,800-point k-mesh for the density of states): 25 s on 16 vCPUs (AMD EPYC)."]}}